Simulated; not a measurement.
{"formula": "Ag2GeTe2S", "space_group": "Cmc2_1", "property": "surface energy and band edges", "of": {"face": "(1 1 0)", "termination": "GeTeS, with Ag at 0.33 Å beneath it as cut"}, "method": {"name": "r²SCAN+rVV10 on a slab, with HSE06 for the band edges that are marked so", "program": "dft", "known_error": "In our tests on ten faces, ionisation energies were on average 0.4 eV off in HSE06 and 0.8 in r²SCAN, and up to 1.1 and 1.7 too low (MgO), and seven faces' affinities 0.3 and 0.4 eV off on average, and up to 0.9 and 1.2; the surface energy is untested."}, "notes": ["The cut breaks 3.9 Ag–Te (2.87 Å) and 3.9 Ge–S (2.31 Å) bonds per nm², for the two new faces together.", "The slab is bare and stoichiometric. A learned potential (PET-OMat) chose its cut and starting positions, from which r²SCAN+rVV10 relaxed it, with its middle held. A reconstruction may have been missed.", "The values leave out spin–orbit coupling.", "The remaining notes are on the crystal's structure and ground state.", "r²SCAN+rVV10 puts Cu's and Ag's filled d levels too high, so such a compound's gap is typically 0.6 to 1.1 eV too narrow, and can close."], "structure": {"cell": {"a": 13.102, "b": 7.352, "c": 6.824}, "sites": [["Ag", "8b", 0.1386, 0.1679, 0], ["Ge", "4a", 0, 0.355, 0.4977], ["Te", "8b", 0.1633, 0.1932, 0.3988], ["S", "4a", 0, 0.3616, 0.8517]], "relaxed_in": "r²SCAN+rVV10", "starting_structure": "a calculated one from the Alexandria database", "slab": {"atoms": 36, "thickness_A": 19.2, "surface_cell": {"a": 6.82, "b": 7.51, "gamma": 90.0}}}, "values": {"surface_energy_J_per_m2": 0.34, "ionisation_energy_eV": 5.2, "electron_affinity_eV": 4.96, "ionisation_energy_hse06_eV": 5.47, "electron_affinity_hse06_eV": 4.79, "gap_at_face_eV": 0.24, "tensile_surface_stress_averaged_over_directions_N_per_m": 0.1, "outer_atoms_move_out_from_slab_middle_A": {"Te": 0.15, "Ge": -0.56, "S": 0.07}}, "ground_state": {"method": "r²SCAN+rVV10", "program": "dft", "energy_above_hull_meV_per_atom": 59, "magnetic_order": "none"}, "run_times": {"this_property": ["The learned potential PET-OMat, first guess at the structure, which DFT may not use (12 atoms): 10 s on 4 vCPUs (AMD EPYC).", "The learned potential PET-OMat, screening and relaxations of candidate slabs, 3 runs (at most 128 atoms): from 57 s (1 face) to 6.0 min (12 faces) on 16 vCPUs (AMD EPYC), summing to 8.5 min.", "r²SCAN+rVV10 relaxation in a fixed cell, 2 runs (12 k-points, cell with vacuum): 59 s (24 atoms, 7 steps) and 2.1 min (36 atoms, 5 steps) on 4 vCPUs.", "r²SCAN+rVV10 relaxation in a fixed cell, 5 runs (cell with vacuum): from 36 s (24 atoms, 12 k-points, 7 steps) to 6.0 min (72 atoms, 15 k-points, 8 steps) on 16 vCPUs, summing to 12 min.", "r²SCAN+rVV10 single point, 8 runs: from 21 s (12 atoms, 120 k-points) to 62 s (12 atoms, 640 k-points) on 4 vCPUs, summing to 4.9 min.", "r²SCAN+rVV10 single point, 10 runs: from 21 s (24 atoms, 60 k-points) to 5.1 min (72 atoms, 40 k-points, cell with vacuum) on 16 vCPUs, summing to 19 min.", "r²SCAN+rVV10 single point with band energies, 2 runs (36 atoms, 20 k-points, bands at 16 k-points, cell with vacuum): 61 to 73 s each on 16 vCPUs (AMD EPYC).", "r²SCAN+rVV10 single point with band energies, 2 runs (12 atoms, bands at 1 k-point): 17 s (48 k-points) and 21 s (64 k-points) on 4 vCPUs.", "HSE06 single point with band energies (12 atoms, 48 k-points, bands at 5 k-points): 43 s on 16 vCPUs (AMD EPYC).", "HSE06 single point (12 atoms, 48 k-points): 75 s on 16 vCPUs (AMD EPYC).", "HSE06 single point with band energies (12 atoms, 48 k-points, bands at 4 k-points): 47 s on 16 vCPUs (AMD EPYC).", "HSE06 single point, 2 runs (24 atoms, 9 k-points, cell with vacuum): 67 to 73 s each on 16 vCPUs (AMD EPYC).", "Together these used 13 vCPU-hours.", "These runs were for 4 cuts of its faces together."]}}